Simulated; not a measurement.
{"material": "amorphous Zr₇₄Si₂₆ oxide", "nominal_atomic_percent": {"O": 66.67, "Si": 8.67, "Zr": 24.67}, "how_its_cells_were_made": "The learned potential PET-MAD-S 1.6 cooled 6 melts of about 102 atoms (starting temperature 3800 to 4300 K) at 84 to 95 K/ps, with its pressure corrected to DFT's, to 45% of their starting temperature, and then to 300 K in a few ps. VASP, in r²SCAN+rVV10 without spin, then relaxed each glass's atoms and volume at 0 K. Springs kept the hot anions from pairing. So fast a quench leaves more disorder than a real glass has, and the composition may really crystallise or unmix.", "cells": 6, "density": {"method": "The volume that VASP's r²SCAN+rVV10 gave after the learned potential's quench.", "known_error": "It was 4% from the measured density (root mean square) in 45 oxide glasses and dense films.", "g_per_cm3": 4.6}, "thermal_conductivity": {"method": "Calculated by the harmonic theory of Allen and Feldman, in r²SCAN+rVV10 without spin, by our plane-wave PAW DFT code. That relaxed each cell's atoms again at its volume, to 0.003 eV/Å, and found its force constants by perturbation theory, at 500 eV and Γ. They were interpolated to 4×4×4 wavevectors, with the long-ranged forces of the Born charges. A mode's diffusivity sums its couplings to the others by the heat flux, and we gave that sum's delta function a Gaussian's standard deviation of 1.2 meV, which is four spacings of the lower half of the modes. The modes have Bose–Einstein statistics, and the structure is frozen at every temperature. Anharmonicity, the long free paths of sound waves, any electrons' heat and a film's interfaces are left out.", "known_error": "It usually reads low, and it failed its check on films. For about 55 bulk oxide glasses at room temperature, it gave a median 0.8 of the measured value, and 0.65 to 1.1 for eight in ten. About a quarter of those were measured as diffusivities, which we multiplied by our own heat capacities. For 19 oxide and nitride films the median was 0.8 too, but that range was 0.5 to 1.6, and it predicted the changes between one laboratory's films no better than assuming none. In–Zn and In–Ga–Zn oxides read 0.45 to 0.75, and no oxide of Hf or Zr could be checked. Other temperatures are nearly unchecked, and the cold values can be much lower still, as Si₃N₄'s was at 100 K.", "numerical_tests": "In tests on three to fourteen oxide cells each, other k-points, a higher cutoff or HSE06 moved the value at 300 K by under 2%. Twice the atoms moved Al₂O₃'s by 2%, and SiO₂'s by −1 ± 8%. VASP's force constants, with our own sum, agreed within 3% in two cells.", "cautions": ["Some of these results are doubtful; see the notes after them."], "at_300_k_w_per_m_k": 0.888, "its_standard_error_over_the_cells": 0.02, "by_cell_at_300_k_w_per_m_k": {"1": 0.871, "2": 0.819, "3": 0.887, "4": 0.943, "5": 0.865, "6": 0.944}, "thermal_diffusivity_at_300_k_mm2_per_s": 0.386, "by_temperature_w_per_m_k": {"100 K": 0.443, "150 K": 0.617, "200 K": 0.739, "250 K": 0.826, "300 K": 0.888, "400 K": 0.967, "500 K": 1.01, "600 K": 1.04}, "notes_on_the_results": {"cautions": ["In cells 5 and 6, some interpolated modes away from Γ are imaginary, and are left out.", "In cell 5, halving or doubling the Gaussian changes the value at 300 K by 11%.", "In cell 5, halving or doubling the Gaussian changes the value at 100 K by 21%."]}}, "minimum_thermal_conductivity": {"method": "Cahill and Pohl's formula, for comparison, with the speeds of sound from Voigt's averages of VASP's r²SCAN+rVV10 elastic constants. For those a learned potential proposed how the ions follow a strain.", "known_error": "For about 75 oxides and nitrides, the value at 300 K was a median 1.0 times the measured one, and 0.7 to 1.6 for eight in ten. Such cells' Young's moduli average about a fifth under the measured ones, so the speeds are probably a tenth low.", "longitudinal_and_transverse_speeds_km_per_s": [5.57, 2.96], "at_300_k_w_per_m_k": 1.0, "at_high_temperature_w_per_m_k": 1.2}, "thermodynamics": {"method": "Our harmonic sums over the same r²SCAN+rVV10 modes of our DFT code, at constant volume.", "known_error": "They weren't checked against measurements. They leave out anharmonicity, expansion, the glass transition and the configurational entropy.", "heat_capacity_j_per_g_k": {"100 K": 0.19, "150 K": 0.299, "200 K": 0.385, "250 K": 0.45, "300 K": 0.5, "400 K": 0.566, "500 K": 0.606, "600 K": 0.631}, "vibrational_entropy_at_300_k_j_per_k_and_mole_of_atoms": 17.6, "zero_point_energy_mev_per_atom": 77.5}, "vibrations": {"method": "Our sums over the same harmonic r²SCAN+rVV10 modes and Allen–Feldman diffusivities of our DFT code, with the cells pooled. A participation ratio is 1 where all atoms share a mode's energy equally.", "known_error": "They weren't checked against measurements. In four cells of various glasses, VASP's wavenumbers agreed within about 5 cm⁻¹ (root mean square). So small a cell describes the lowest band poorly, and overstates a localised mode's participation ratio.", "columns": ["per cent of the modes", "their mean diffusivity in mm²/s", "per cent of the conductivity at 300 K", "their mean participation ratio at Γ", "per cent of the infrared intensity at Γ, by the Born charges of every cell"], "by_wavenumber_per_cm": {"0 to 100": [6.1, 0.808, 17.7, 0.3, 0.6], "100 to 200": [16.6, 0.491, 28.4, 0.37, 3.8], "200 to 300": [17.0, 0.375, 20.6, 0.43, 11.1], "300 to 400": [14.6, 0.293, 12.4, 0.4, 19.9], "400 to 500": [13.1, 0.274, 9.0, 0.35, 18.2], "500 to 600": [11.5, 0.265, 6.4, 0.32, 13.9], "600 to 700": [6.1, 0.293, 3.1, 0.26, 5.7], "700 to 800": [4.4, 0.192, 1.2, 0.15, 5.7], "800 to 900": [3.8, 0.12, 0.5, 0.09, 6.3], "900 to 1000": [4.1, 0.144, 0.5, 0.1, 6.9], "1000 to 1100": [2.4, 0.195, 0.3, 0.07, 6.9], "1100 to 1200": [0.5, 0.091, 0.0, 0.03, 1.0]}}, "dielectric_response": {"method": "Perturbation theory in r²SCAN+rVV10 by our DFT code, on a shifted 2×2×2 mesh, with the ions' part from the harmonic modes at Γ. One soft mode can dominate that part in a cell, so these are medians over every cell.", "known_error": "These weren't themselves checked against measurements. In 356 oxide cells both constants were a median 2% above those of a method in VASP, whose static constant erred by about 25% against measured oxides. That one was 1.6 to 1.8 times too high for five of nine films with much La or Zr, and only 0.4 to 0.6 of the four highest measured constants, those of Nb₂O₅, SrTa₂O₆, LaLuO₃ and a bismuth borate.", "electronic_dielectric_constant": 3.99, "static_dielectric_constant": 16.5, "mean_born_charges_e": {"O": -2.31, "Si": 3.68, "Zr": 4.99}}, "run_times": ["r²SCAN+rVV10 relaxation, perturbation theory with a field and Allen–Feldman sums in our DFT code, 6 runs (99 to 102 atoms): 378 to 573 s each on 16 vCPUs (AMD EPYC)."]}